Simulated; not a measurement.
{"formula": "Na2CaLuF8", "space_group": "I-4m2", "property": "orbital make-up of the electronic states", "method": {"name": "r²SCAN, with Löwdin's projections of the states", "program": "our DFT code", "known_error": "In our tests on 61 crystals, our DFT code and VASP agreed within 0.05 eV on a centre and 1 point on a share nine times in ten, but another choice of orbitals often changes a share by 10 to 60% of itself, and typically moves a centre by 0.1 eV, or by 0.3 for an early metal's d and 0.7 for a metal's p."}, "notes": ["Our DFT code projects the states on free atoms' orbitals, made orthogonal by Löwdin's method, and our own script averages over energy, so counts and shares are approximate.", "A shell's centre is the mean energy of the middle 80% of its filled states, over all its element's atoms, and its marks are the means around their 10% and 90% points. Its count includes its share of the bonds, so a formally empty shell has one too.", "What a shell has below the lowest energy that is counted, as in the 2s bands of N, O and F, is left out, so its count can be short.", "Energies are from the Fermi level, and states are counted down to −12 eV. A shell may have gaps between its marks, so its centre is a mean and needn't be a level. Weight in a distant band can pull a mark far out, and the centre too.", "Densities of states are of both spins, and are converged to about 5%, except beside narrow peaks and in dips. Those at the Fermi level are averaged over about 0.1 eV, so beside a steep edge they take in its tail.", "Most metals' empty p shells aren't projected on, so their neighbours' counts and shares take in part of that weight.", "The empty d shell of Ca is projected on for the shares, and not for the counts.", "The d shells of Ca and Lu are wide enough to take in part of the neighbours' states, so their weight in the filled states and at the Fermi level can be too high.", "r²SCAN puts Lu's filled 4f levels too high, so their centre is too shallow.", "These states are calculated without spin–orbit coupling, which would split Lu 4f.", "The remaining notes are on the crystal's structure and ground state.", "Without a U, r²SCAN can turn an insulating oxide or halide with moments into a metal.", "r²SCAN can give a metal moments that are too large, or that the real one lacks, and can choose the wrong order."], "caution": "The crystal's structure or ground state is in some doubt; see the notes after the results.", "structure": {"cell": {"a": 5.37, "c": 10.707}, "sites": [["Na", "2a", 0, 0, 0], ["Na", "2c", 0, 0.5, 0.25], ["Ca", "2b", 0, 0, 0.5], ["Lu", "2d", 0, 0.5, 0.75], ["F", "16j", 0.2338, 0.2605, 0.6297]], "relaxed_in": "r²SCAN", "starting_structure": "a calculated one from the Alexandria database"}, "values": {"filled_shells": {"Lu 5d": {"electrons_per_atom": 1.0, "centre_eV": -2.35, "lower_mark_eV": -2.8, "upper_mark_eV": -1.7}, "Lu 4f": {"electrons_per_atom": 13.8, "centre_eV": -1.43, "lower_mark_eV": -2.1, "upper_mark_eV": -0.7}, "F 2p": {"electrons_per_atom": 5.6, "centre_eV": -1.4, "lower_mark_eV": -2.5, "upper_mark_eV": -0.3}}, "states_at_the_fermi_level_per_eV_per_atom": 0.54, "mean_states_per_eV_per_atom_in_ranges_from_the_fermi_level": {"−1.5 to 0 eV": 1.76, "−0.3 to 0 eV": 1.3, "0 to 0.3 eV": 0.28, "0 to 1.5 eV": 0.056}, "shares_at_the_fermi_level_percent": {"F 2p": 89, "Lu 4f": 11}, "states_at_the_fermi_level_per_eV_per_atom_of_its_element": {"Ca 3d": 0.015, "Lu 5d": 0.007, "Lu 4f": 0.7, "F 2p": 0.72}}, "ground_state": {"method": "r²SCAN", "program": "our DFT code", "energy_above_hull_meV_per_atom": 53, "magnetic_order": "ferromagnetic", "kind_of_order_is_decided_in_this_method": false}, "notes_on_the_results": {"notes": ["Within 1.5 eV of the Fermi level the density of states, per eV and atom and averaged over about 0.1 eV, is highest (2.51) at −1.25 eV. It stays above half of that from −2.58 to −0.12 eV, which reaches beyond those 1.5 eV. Within 1.5 eV of the Fermi level it is lowest (0.000) at the upper end of that range.", "The remaining notes are on the crystal's structure and ground state.", "The Lu ions lie on a symmetry axis and, by a rough count from the net moment, may have their d level partly filled. Uniform strains that split it led to no clearly lower state, but no run started from a Jahn–Teller distortion that alternates from ion to ion. So r²SCAN could have missed a gap that needs such a distortion, or an order of the orbitals or charges.", "The ground state's Fermi level lies about 0.3 eV below a gap of about 7.8 eV, with 1 hole between them for every 12 atoms."]}, "run_times": {"this_property": ["Our DFT code, r²SCAN single point with density of states, 2 runs (12 atoms, 8×8×8 k-mesh, 14×14×14 k-mesh for the density of states, spin-polarised): 88 s to 1.8 min each on 16 vCPUs (Intel Xeon).", "Of these, the runs added for the analysis of the shells (methods run: r²SCAN) used 23 vCPU-minutes.", "Of these, the runs added for the analysis of the Fermi level (methods run: r²SCAN) used 29 vCPU-minutes.", "A calculation may also rest on runs that weren't added for it."]}}